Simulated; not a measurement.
{"formula": "MgRhGa2", "space_group": "Cmcm", "property": "orbital make-up of the electronic states", "method": {"name": "r²SCAN, with Löwdin's projections of the states", "program": "our DFT code", "known_error": "In our tests on 61 crystals, our DFT code and VASP agreed within 0.05 eV on a centre and 1 point on a share nine times in ten, but another choice of orbitals often changes a share by 10 to 60% of itself, and typically moves a centre by 0.1 eV, or by 0.3 for an early metal's d and 0.7 for a metal's p."}, "notes": ["Our DFT code projects the states on free atoms' orbitals, made orthogonal by Löwdin's method, and our own script averages over energy, so counts and shares are approximate.", "A shell's centre is the mean energy of the middle 80% of its filled states, over all its element's atoms, and its marks are the means around their 10% and 90% points. Its count includes its share of the bonds, so a formally empty shell has one too.", "Energies are from the Fermi level, and states are counted down to −12 eV, or −17 for Ga 4s and Ga 4p. A shell may have gaps between its marks, so its centre is a mean and needn't be a level. Weight in a distant band can pull a mark far out, and the centre too.", "Densities of states are of both spins, and are converged to about 5%, except beside narrow peaks and in dips. Those at the Fermi level are averaged over about 0.1 eV, so beside a steep edge they take in its tail.", "The rest of the states lies in shells that aren't named, such as most elements' outer s, or in no orbital, as between the atoms. Most metals' empty p shells aren't projected on, so their neighbours' counts and shares take in part of that weight."], "caution": "The crystal's structure or ground state is in some doubt; see the notes after the results.", "structure": {"cell": {"a": 3.118, "b": 9.789, "c": 8.272}, "sites": [["Mg", "4c", 0, 0.0435, 0.25], ["Rh", "4c", 0, 0.7679, 0.25], ["Ga", "8f", 0, 0.3619, 0.0312]], "relaxed_in": "r²SCAN", "starting_structure": "a calculated one from the Alexandria database"}, "values": {"filled_shells": {"Rh 4d": {"electrons_per_atom": 8.5, "centre_eV": -2.74, "lower_mark_eV": -4.6, "upper_mark_eV": -1.4}, "Ga 4s": {"electrons_per_atom": 1.2, "centre_eV": -6.52, "lower_mark_eV": -9.7, "upper_mark_eV": -2.1}, "Ga 4p": {"electrons_per_atom": 2.4, "centre_eV": -3.53, "lower_mark_eV": -7.9, "upper_mark_eV": -0.6}}, "states_at_the_fermi_level_per_eV_per_atom": 0.34, "mean_states_per_eV_per_atom_in_ranges_from_the_fermi_level": {"−1.5 to 0 eV": 0.41, "−0.3 to 0 eV": 0.4, "0 to 0.3 eV": 0.33, "0 to 1.5 eV": 0.26}, "shares_at_the_fermi_level_percent": {"Ga 4p": 54, "Rh 4d": 29, "Ga 4s": 5, "the rest": 11}, "states_at_the_fermi_level_per_eV_per_atom_of_its_element": {"Rh 4d": 0.4, "Ga 4s": 0.037, "Ga 4p": 0.37}}, "ground_state": {"method": "r²SCAN", "program": "our DFT code", "energy_above_hull_meV_per_atom": 44, "magnetic_order": "none"}, "notes_on_the_results": {"notes": ["Within 1.5 eV of the Fermi level the density of states, per eV and atom and averaged over about 0.1 eV, is highest (0.50) at the lower end of that range. Within 1.5 eV of the Fermi level it is lowest (0.21) at +0.95 eV.", "The remaining notes are on the crystal's structure and ground state.", "The crystal's relaxation moved far from the starting structure.", "The crystal lies 44 meV per atom above another structure of this formula, one built by analogy with a form of MgCoGa₂, in space group P2_1/c."]}, "run_times": {"this_property": ["Our DFT code, r²SCAN single point with density of states (8 atoms, 720 k-points, 3,872-point k-mesh for the density of states): 38 s on 16 vCPUs (Intel Xeon)."]}}